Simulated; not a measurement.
{"formula": "Tl5AuCl4", "space_group": "I4/m", "property": "band gap", "method": {"name": "HSE06, without phonons or spin–orbit coupling, but for the values that name the coupling", "program": "dft", "known_error": "In our tests on ten halides of Tl or Pb, HSE06 without spin–orbit coupling missed the measured gap by 0.3 eV on average, either way."}, "notes": ["The change that spin–orbit coupling makes to the gap is from HSE06 made self-consistent with it.", "In our tests on five halides of Tl or Pb, HSE06's gap with the coupling was 0.4 to 1.0 eV narrower than the measured one.", "Coordinates of k are in the reciprocal axes of the conventional cell."], "values": {"band_gap_eV": 0.89, "gap_type": "indirect", "valence_top_at": "zone-boundary point k = (0.5, 0.5, 0)", "conduction_bottom_at": "Γ", "least_direct_gap_eV": 0.97, "least_direct_gap_at": "zone-boundary point k = (0.5, 0.5, 0)", "band_gap_with_spin_orbit_eV": 0.74, "least_direct_gap_with_spin_orbit_eV": 0.82}, "structure": {"cell": {"a": 9.896, "c": 6.191}, "sites": [["Tl", "2a", 0, 0, 0], ["Tl", "8h", 0.2141, 0.4045, 0], ["Au", "2b", 0, 0, 0.5], ["Cl", "8h", 0.0957, 0.6977, 0]], "relaxed_in": "r²SCAN+rVV10", "starting_structure": "a calculated one from the Alexandria database"}, "ground_state": {"method": "r²SCAN+rVV10", "program": "dft", "energy_above_hull_meV_per_atom": 76, "band_gap_eV": 0.83, "band_gap_with_spin_orbit_eV": 0.68, "magnetic_order": "none"}, "run_times": {"this_property": ["HSE06 single point with band energies, 2 runs (10 atoms): 18 s (3×3×3 k-mesh, bands at 1 k-point) and 28 s (45 k-points, bands at 4 k-points) on 16 vCPUs (Intel Xeon).", "HSE06+SOC single point with band energies (10 atoms, 3×3×3 k-mesh, bands at 1 k-point): 1.9 min on 16 vCPUs (Intel Xeon).", "Together these used 42 vCPU-minutes."]}}